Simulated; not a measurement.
{"formula": "Mg2NbVO6", "space_group": "R3", "property": "a calculation that gave no result", "of": {"calculation": "a slab", "settings": {"faces": 3, "most_electrons": 3000, "hybrid_electrons": 1650, "states": true, "thickness": 12, "hybrid": true}, "face": "(0 0 0 1)"}, "method": {"name": "a slab, for the crystal as relaxed in r²SCAN+U (U = 1 eV on V)", "program": "dft"}, "notes": ["The remaining notes are on the crystal's structure and ground state.", "In our tests on oxides, the gap in r²SCAN with a U missed measured ones by 0.5 eV on average, and was about as often too wide as too narrow.", "r²SCAN+U can choose the wrong magnetic order, or give one to a crystal that really has none."], "structure": {"cell": {"a": 5.138, "c": 13.877}, "sites": [["Mg", "3a", 0, 0, 0], ["Mg", "3a", 0, 0, 0.4945], ["Nb", "3a", 0, 0, 0.2069], ["V", "3a", 0, 0, 0.7071], ["O", "9b", 0.0396, 0.3485, 0.2728], ["O", "9b", 0.042, 0.6856, 0.7743]], "relaxed_in": "r²SCAN+U (U = 1 eV on V)", "starting_structure": "a calculated one from the Alexandria database"}, "ground_state": {"method": "r²SCAN+U", "program": "dft", "energy_above_hull_meV_per_atom": 39, "magnetic_order": "antiferromagnetic"}, "notes_on_the_results": {"notes": ["The slab of (0 0 0 1) gave no values. A run needed more time or memory than it was given."]}, "run_times": {"this_calculation": ["The learned potential PET-OMat, first guess at the structure, which DFT may not use (20 atoms): 11 s on 4 vCPUs (AMD EPYC).", "The learned potential PET-OMat, screening and relaxations of candidate slabs, 7 runs: from 11 s (at most 96 atoms) to 6.2 min (at most 200 atoms, 6 faces) on 16 vCPUs, summing to 23 min.", "r²SCAN+U single point, 28 runs (spin-polarised): from 13 s (20 atoms, 72 k-points) to 41 min (100 atoms, 60 k-points, cell with vacuum) on 16 vCPUs, summing to 3.6 h.", "r²SCAN+U single point, 2 runs (160 atoms, 36 k-points, spin-polarised, cell with vacuum): 49 min each on 32 vCPUs (Intel Xeon).", "r²SCAN+U single point, out of memory (100 atoms, 77 k-points, spin-polarised, cell with vacuum): 32 s on 32 vCPUs (AMD EPYC).", "r²SCAN+U relaxation in a fixed cell, 7 runs (spin-polarised): from 55 s (20 atoms, 66 k-points, 5 steps) to 33 min (160 atoms, 9 k-points, cell with vacuum, 11 steps) on 16 vCPUs, summing to 63 min.", "r²SCAN+U single point with band energies (160 atoms, 12 k-points, bands at 14 k-points, spin-polarised, cell with vacuum): 15 min on 16 vCPUs (Intel Xeon).", "r²SCAN+U single point with band energies (20 atoms, 32 k-points, bands at 1 k-point, spin-polarised): 43 s on 4 vCPUs (Intel Xeon).", "HSE06 single point with band energies (20 atoms, 32 k-points, bands at 5 k-points, spin-polarised): 1.7 min on 16 vCPUs (AMD EPYC).", "Together these used 137 vCPU-hours."]}}